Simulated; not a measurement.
{"formula": "CuInZrSe3", "space_group": "Cmcm", "property": "point defect", "of": {"defect": "Cu vacancy"}, "method": {"name": "HSE06 supercell at one k-point, with the atoms held where r²SCAN left them after a search in PBEsol, and corrected for its size", "program": "VASP 6.6.1, with our DFT code for the band gap and the permittivities, and pydefect 0.10.1 for the correction"}, "notes": ["A shallow level's depth isn't the hybrid's own, since the model takes its mass and permittivity from the study in r²SCAN.", "The remaining notes are on the crystal's structure and ground state.", "r²SCAN puts Cu's and Ag's filled d levels too high, so such a compound's gap is typically 0.6 to 1.1 eV too narrow, and can close."], "caution": "Some of these results are doubtful; see the notes after them.", "structure": {"cell": {"a": 3.845, "b": 14.425, "c": 10.137}, "sites": [["Cu", "4c", 0, 0.4647, 0.25], ["In", "4c", 0, 0.749, 0.25], ["Zr", "4a", 0, 0, 0], ["Se", "4c", 0, 0.0691, 0.25], ["Se", "8f", 0, 0.3716, 0.0532]], "relaxed_in": "r²SCAN", "starting_structure": "a calculated one from the Alexandria database"}, "values": {"host_band_gap_eV": 0.79, "stable_charges": [0, -1], "transition_levels": [{"charges": "0/-1", "above_valence_band_eV": 0.0, "below_conduction_band_eV": 0.79, "kind": "shallow acceptor"}]}, "ground_state": {"method": "r²SCAN", "program": "our DFT code", "energy_above_hull_meV_per_atom": 51, "magnetic_order": "none"}, "notes_on_the_results": {"notes": ["Charges from +1 to −1 were calculated, in a supercell of 60 atoms whose images lie 10.1 Å apart. There, at one mean-value k-point, away from Γ, VASP relaxed six defect structures with PBEsol, and then, with r²SCAN, the best at each charge that the defect held. A relaxation stops, often at its first step in the second functional, once it is predicted to gain under 4 meV more in the first or 8 meV in the second, and that gain is counted. One that runs out of steps may have up to 50 meV left. The size correction (after Kumagai and Oba) uses a static permittivity of 40 to 75 by axis, from our DFT code's perturbation theory with r²SCAN. That functional gives this crystal a direct gap of only 0.44 eV, so the permittivity is a rough one, from a coarse k-mesh that avoids the points of high symmetry.", "VASP then ran HSE06 on two of the defect's structures and on the perfect cell, with the atoms held. Those are the states that were stable in r²SCAN or might become so, and the hybrid hasn't tested any other charge. The valence-band top is the perfect cell's highest level, moved by r²SCAN's step from its k-point to the true top, and the gap of 0.8 eV is HSE06's by our DFT code.", "As the Fermi level rises through the gap, the defect's charge goes from 0 to −1. (0/−1) is shallow: no deeper state of its hole was found, and a hydrogen-like model with a calculated band mass of 0.28 free-electron masses binds it by under 0.01 eV. No positive state was found to be stable in the gap.", "Counting from the valence-band top, the study from r²SCAN's energies, in the same gap, has (0/−1) shallow, under 0.01 eV from the valence-band top by a hydrogen-like model.", "At a charge of −1, its 4 nearest Se (at first 2.40 to 2.44 Å away) move about 0.05 Å inwards.", "In HSE06 some of the charge is in a band at a charge of 0, so that state is left out.", "These further numbers aren't settled. A state at a charge of 0 isn't counted, since some of the charge is in a band. If it is counted, then by HSE06's own states, at 0 and −1, (0/−1) lies 0.06 eV inside the valence band. The energy of so spread a hole depends on the cell. At its one k-point, the perfect crystal's highest filled level lies 0.22 eV below the valence-band top, and the hole gains up to 0.09 eV by exchange with itself."], "on_the_method": {"known_error": "This sort of defect wasn't checked systematically, but donors' levels deeper than 0.1 eV were 0.3 eV from measured ones on average, and anion vacancies' 0.5 eV."}}, "run_times": {"this_property": ["Our DFT code, r²SCAN single point, 2 runs (12 atoms): 12 s (48 k-points) and 21 s (144 k-points) on 4 vCPUs (AMD EPYC).", "Our DFT code, HSE06 single point with band energies (12 atoms, 81 k-points, bands at 4 k-points): 4.2 min on 16 vCPUs (AMD EPYC).", "Our DFT code, HSE06 single point (12 atoms, 81 k-points): 1.8 min on 16 vCPUs (AMD EPYC).", "Our DFT code, r²SCAN single point with band energies (12 atoms, 80 k-points, bands at 4 k-points): 17 s on 4 vCPUs (AMD EPYC).", "Our DFT code, r²SCAN DFPT permittivity and Born charges with their ground state (12 atoms, 48 k-points): 4.4 min on 16 vCPUs (AMD EPYC).", "Our DFT code, r²SCAN DFPT Γ-point phonons with their ground state (12 atoms, 48 k-points): 22 min on 16 vCPUs (AMD EPYC).", "pydefect, finite-size charge corrections, 6 runs: 2 to 3 s each on 4 vCPUs, summing to 13 s.", "Its runs, timed or not, include those on the perfect crystal, and the semilocal search for the defect's structures."]}}